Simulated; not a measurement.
{"formula": "PuSnCl5", "space_group": "P2_1/m", "property": "orbital make-up of the electronic states", "method": {"name": "r²SCAN+rVV10, with Löwdin's projections of the states", "program": "our DFT code", "known_error": "In our tests on 61 crystals, our DFT code and VASP agreed within 0.05 eV on a centre and 1 point on a share nine times in ten, but another choice of orbitals often changes a share by 10 to 60% of itself, and typically moves a centre by 0.1 eV, or by 0.3 for an early metal's d and 0.7 for a metal's p."}, "notes": ["Our DFT code projects the states on free atoms' orbitals, made orthogonal by Löwdin's method, and our own script averages over energy, so counts and shares are approximate.", "A shell's centre is the mean energy of the middle 80% of its filled states, over all its element's atoms, and its marks are the means around their 10% and 90% points. Its count includes its share of the bonds, so a formally empty shell has one too.", "Energies are from the valence-band top, and states are counted down to −12 eV, or −17 for Pu 6d, Sn 5s, Sn 5p and Cl 3p. A shell may have gaps between its marks, so its centre is a mean and needn't be a level. Weight in a distant band can pull a mark far out, and the centre too.", "In reality the 5f states of Pu are much changed by spin–orbit coupling and by correlation, which are left out, so their figures are only a rough guide.", "The shares of the highest filled and the lowest empty state are means over any states that are degenerate with them. Those within 0.3 eV can differ, since a flatter band nearby can outweigh that state.", "The rest of the states lies in shells that aren't named, such as most elements' outer s, or in no orbital, as between the atoms. Most metals' empty p shells aren't projected on, so their neighbours' counts and shares take in part of that weight.", "The d shell of Pu is wide enough to take in part of the neighbours' states, so its weight in the filled states can be too high.", "These states are calculated without spin–orbit coupling, which would split Sn 5p.", "The remaining notes are on the crystal's structure and ground state.", "A partly filled 5f shell has several states in r²SCAN, and a calculation can end in one that is up to 0.1 eV per atom above the lowest, with another gap and another ranking of the magnetic orders.", "r²SCAN puts the filled 5f levels of plutonium too high and the empty ones too low, so the real gap may be much wider than r²SCAN's, as it was by 1.5 to 2 eV in our tests of three dioxides.", "With spin–orbit coupling a gap in r²SCAN+rVV10 is usually too narrow, so it needn't be nearer the real one than the gap without.", "r²SCAN+rVV10 can choose the wrong magnetic order, or give one to a crystal that really has none."], "caution": "The crystal's structure or ground state is in some doubt; see the notes after the results.", "values": {"filled_shells": {"Pu 6d": {"electrons_per_atom": 1.8, "centre_eV": null, "lower_mark_eV": null, "upper_mark_eV": -2.9}, "Pu 5f": {"electrons_per_atom": 5.2, "centre_eV": -0.65, "lower_mark_eV": -2.4, "upper_mark_eV": -0.1}, "Sn 5s": {"electrons_per_atom": 1.9, "centre_eV": -5.2, "lower_mark_eV": -7.5, "upper_mark_eV": -1.1}, "Sn 5p": {"electrons_per_atom": 1.3, "centre_eV": null, "lower_mark_eV": null, "upper_mark_eV": -2.7}, "Cl 3p": {"electrons_per_atom": 5.3, "centre_eV": -3.31, "lower_mark_eV": -4.8, "upper_mark_eV": -1.9}}, "shares_within_0.3_eV_of_the_valence_band_top_percent": {"Pu 5f": 92, "Cl 3p": 6, "the rest": 1}, "shares_within_0.3_eV_of_the_conduction_band_bottom_percent": {"Pu 5f": 92, "Cl 3p": 5, "Pu 6d": 2, "the rest": 1}, "shares_of_the_highest_filled_state_percent": {"Pu 5f": 89, "Cl 3p": 9, "the rest": 1}, "shares_of_the_lowest_empty_state_percent": {"Pu 5f": 96, "Cl 3p": 2, "Pu 6d": 1, "the rest": 1}, "other_spins_edge_below_the_valence_band_top_eV": 1.06, "other_spins_edge_above_the_conduction_band_bottom_eV": 1.24, "top_and_bottom_have_opposite_spins": false}, "structure": {"cell": {"a": 7.194, "b": 4.28, "c": 12.416, "beta": 88.66}, "sites": [["Pu", "2e", 0.0647, 0.25, 0.1567], ["Sn", "2e", 0.5704, 0.25, 0.6454], ["Cl", "2e", 0.1502, 0.25, 0.7785], ["Cl", "2e", 0.143, 0.25, 0.3734], ["Cl", "2e", 0.4396, 0.25, 0.1675], ["Cl", "2e", 0.6519, 0.25, 0.4303], ["Cl", "2e", 0.8186, 0.25, 0.9791]], "relaxed_in": "r²SCAN+rVV10", "starting_structure": "a calculated one from the Alexandria database"}, "ground_state": {"method": "r²SCAN+rVV10", "program": "our DFT code", "energy_above_hull_meV_per_atom": 76, "magnetic_order": "ferromagnetic", "kind_of_order_is_decided_in_this_method": false}, "notes_on_the_results": {"notes": ["Part of Pu 6d lies far down, among the s bands, which pull its lower mark down to −15.7 eV, and can pull its centre too, which comes out at −6.61 eV, so neither is given as a value.", "Part of Sn 5p lies far down, among the s bands, which pull its lower mark down to −15.5 eV, and can pull its centre too, which comes out at −5.36 eV, so neither is given as a value.", "The remaining notes are on the crystal's structure and ground state.", "The ground state's moments on plutonium are the spins alone, without the orbital moments that spin–orbit coupling brings. The real moments on plutonium, and their order, may be quite different, or they may vanish.", "The magnetic order is undecided, since the lowest states are too close to rank with confidence."]}, "run_times": {"this_property": ["Our DFT code, r²SCAN+rVV10 single point with density of states (14 atoms, 84 k-points, 520-point k-mesh for the density of states, spin-polarised): 2.2 min on 16 vCPUs (Intel Xeon)."]}}